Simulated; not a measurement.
{"fragment": "CH3", "formula": "CH3", "covered_by": "CH2CHCH2*, 3 in the cell, or 2.8 a nm²", "face": "Rh(211)", "about": "Part of a network of reactions for the thermal atomic layer deposition of Rh on itself. The slab was cut from the crystal at rev-vdW-DF2's lattice (a = 3.811 Å), and is 8.4 Å thick, with its lowest 50% of atoms held. It has (111) terraces three atoms wide, between (100) steps. In rev-vdW-DF2's tests of this slab with Cl, CO and an adatom, a finer k-mesh than the energies' moved an energy of adsorption by up to 0.02 eV (1.3%), a wider cell (where the site was the same) by 0.006 eV (0.4%), and more held layers by 0.03 eV (1.7%), where the percentages are of those energies' mean size. The clean slab has no moment in rev-vdW-DF2, but r²SCAN+rVV10 has a magnetic state that is 2 meV an atom lower, which isn't used.", "method": "Plane-wave PAW DFT in our DFT code. rev-vdW-DF2 made the structures and vibrations, from starts that learned potentials proposed, and r²SCAN+rVV10, optB88-vdW and RPBE are single points on those structures. optB88-vdW is close kin to rev-vdW-DF2, so their agreement shows little. RPBE has no dispersion, so it binds large fragments too weakly, to the slab and to each other. A star marks what is adsorbed. Energies are electronic, with no zero-point energy unless they say so. PET-MAD ran with D3 dispersion. The slab is Rh72, with its lowest 36 atoms held, in a cell of 1.07 nm² by 25 Å, with a dipole correction. Its k-mesh is 2×2 shifted for structures and 3×3 for energies, which are extrapolated from a Gaussian smearing of 0.2 eV. Each energy had a search for lower electronic states. rev-vdW-DF2's also tested for a magnet, and the other methods have spin only where it found one. In a bond or a structure the slab's atoms are marked (s) and the layer's (l), and z is from the slab's highest atom under the layer alone. Atoms count as bonded within 1.22 times the sum of their covalent radii plus 0.1 Å, and hollows of different stacking aren't told apart. Wavenumbers are with the slab held still, so by the reduced mass the stretch of a bond to one of its atoms is too low, by up to about half where that atom is much the lighter. The layer is held still too, so the stretch of a heavy atom's bond to one of its light atoms can be several times too low. The layer's copies are spectators, and whatever the equation names is added to them. Every structure has that same count, which stay whole on the slab but are arranged anew, and its energy is taken against the layer alone, as its own search arranged it, which needn't be the lowest way. What is added can squeeze the spectators into the rest of a small cell, which can cost more than on a wide face at this coverage. Only a metal atom that is added, bare or in a complex, may bond to spectators, and not if one of its ligands is their like. Any other bond to one counts as another species, and so as another step. Whether such a layer would form, or last at a process's temperature, isn't tested here.", "the_layer_alone_in_rev-vdW-DF2": {"copies_by_their_bonds": {"C to 1 Rh (×3)": 3}}, "known_errors": ["Against 9 binding energies of H, O and small molecules on Ru, Rh and Ir, derived from measurements, the mean absolute error was 0.33 eV (29% of the mean size) in rev-vdW-DF2, 0.49 (43%) in r²SCAN+rVV10, 0.33 (29%) in optB88-vdW and 0.29 (25%) in RPBE. In rev-vdW-DF2, all of them were too strong. RPBE's error is mostly that of NH₃ and two alkanes, which it binds too weakly or not at all. In rev-vdW-DF2, 7 differences between them of over 0.2 eV (0.61 on average) were 25% off, and 100% had the right sign. So rev-vdW-DF2 missed our pass mark (0.2 eV and 25%, with differences under 50% off and 85% right in sign). Trends between faces are barely tested. No measured case had a halogen, a precursor or a large ligand, or was on Mo or a compound.", "That check is of clean faces. Among spectators only two values were checked, water's binding among O on Ru and CO's barrier to burning among O on Rh (with 0.44 of a layer, against the measured 0.5), and the mean absolute error was 0.18 eV (20% of the mean size) in rev-vdW-DF2, 0.33 (37%) in r²SCAN+rVV10, 0.18 (21%) in optB88-vdW and 0.27 (30%) in RPBE. These are too few for a pass.", "A lower arrangement may exist. A fragment that is no step's reactant has seldom had such a start.", "Of 161 random states and tops on covered faces, a search twice as long from another seed found one lower by over 0.1 eV for 29 (18%), by 1.12 eV at most, and only a higher one for 25. It found one for 1 of the 2 that had none.", "In 14 random cases with no spin in the narrower cells, VASP's r²SCAN+rVV10 gave the saddles' heights over their two ends within 0.008 eV of this program's on average (1.0% of their mean size), and 0.04 eV at worst."], "search": "The learned potential PET-MAD relaxed 68 starts, and then 32 changes to the lowest. Some were set aside, as it bonded to a spectator (9 starts); a spectator broke up (7 starts). Another learned potential relaxed the lowest again. DFT relaxed 5 of the proposed structures.", "reaction": "CH3(g) → CH3*", "its_energy_eV": {"covered": {"rev-vdW-DF2": -2.0, "r²SCAN+rVV10": -1.99, "optB88-vdW": -1.95, "RPBE": -1.14, "range": "0.86 eV, 49% of their mean size (0.05 eV without RPBE)", "signs": "agree"}, "clean": {"rev-vdW-DF2": -2.43, "r²SCAN+rVV10": -2.4, "optB88-vdW": -2.35, "RPBE": -1.88}}, "rise_from_the_clean_face_eV": {"rev-vdW-DF2": 0.42, "r²SCAN+rVV10": 0.41, "optB88-vdW": 0.39, "RPBE": 0.74, "range": "0.35 eV, 71% of their mean size (0.03 eV without RPBE)", "signs": "agree"}, "in_rev-vdW-DF2": {"bonded": "C to 2 Rh; H to 1 Rh", "bonded_on_the_clean_face": "C to 2 Rh; H to 1 Rh", "bonds_to_the_slab_Å": {"C1–Rh(s)": [2.11, 2.34], "H4–Rh(s)": [1.95]}, "own_bonds_Å": {"C1–H2": 1.1, "C1–H3": 1.1, "C1–H4": 1.15}, "bader_charge_e": -0.23, "bader_charges_e": {"C1": -0.25, "H2": 0.01, "H3": 0.03, "H4": -0.02}, "work_function_eV": {"the_layer_alone": 4.25, "with_it": 4.15}, "wavenumbers_cm-1": "132 201 243 420 619 643 1217 1263 1398 2490 2925 2998", "to_the_nearest_spectators_Å": ["H2–H(l) 2.14", "H4–H(l) 2.36", "C1–H(l) 2.85"], "structure_Å": "C1 0.00 0.00 1.73; H2 0.78 0.51 2.31; H3 -0.30 -0.94 2.22; H4 -0.93 0.66 1.84; Rh(s) 0.91 -0.67 -0.05; Rh(s) -1.11 1.02 -0.07; H(l) 1.27 2.30 1.22; H(l) -1.90 2.74 2.38; H(l) 2.36 -1.40 2.48"}, "run_times": ["a search for a fragment's layers with the learned potential PET-MAD (152 atoms): 5,100 s on 16 vCPUs (AMD EPYC).", "anneals by molecular dynamics, and relaxations with a learned potential, and not DFT (96 atoms): 37 s on one shared H100.", "relaxations with a learned potential, and not DFT, 2 runs (96 to 100 atoms): 2 s each on one shared H100.", "rev-vdW-DF2 relaxation of a slab in our DFT code, 9 runs (96 to 100 atoms): 111 to 557 s each on 16 vCPUs (AMD EPYC, Intel Xeon).", "rev-vdW-DF2 single point on a slab in our DFT code, with a search for lower electronic states, 4 runs (96 to 100 atoms): 27 to 1,035 s each on 16 vCPUs (AMD EPYC, Intel Xeon).", "a search for a fragment's poses with the learned potential PET-MAD (76 atoms): 117 s on 16 vCPUs (AMD EPYC).", "a search for a fragment's poses among spectators with the learned potential PET-MAD (100 atoms): 428 s on 16 vCPUs (AMD EPYC).", "r²SCAN+rVV10 single point on a slab in our DFT code, with a search for lower electronic states, 2 runs (96 to 100 atoms): 278 to 517 s each on 16 vCPUs (Intel Xeon).", "optB88-vdW single point on a slab in our DFT code, with a search for lower electronic states, 2 runs (96 to 100 atoms): 63 to 161 s each on 16 vCPUs (AMD EPYC, Intel Xeon).", "RPBE single point on a slab in our DFT code, with a search for lower electronic states, 2 runs (96 to 100 atoms): 71 to 101 s each on 16 vCPUs (Intel Xeon).", "rev-vdW-DF2 force constants of an adsorbate by finite differences in our DFT code (100 atoms): 515 s on 16 vCPUs (AMD EPYC)."]}